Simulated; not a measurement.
{"formula": "TiW", "space_group": "Fd-3m", "property": "core-level shift in X-ray photoemission", "of": {"line": "Ti 2p", "reference": "titanium, in space group 194"}, "method": {"name": "r²SCAN without spin–orbit coupling, with a core electron lifted to the Fermi level on one atom in a supercell of 32 atoms, and the valence electrons relaxed (ΔSCF), with collinear spins in the supercells of both the crystal and the reference. Our own script subtracts the reference crystal's result", "program": "VASP 6.6.1", "known_error": "Our only tests on magnets were ten lines of Fe, Co, Ni, NiO, Co₃Sn₂S₂, CuBi₂O₄ and VN (to which r²SCAN gives moments), of which divalent Cu's lay 1.5 eV below the measured one, and the others from 0.7 below to 0.4 above, while in ionic oxides without moments most lines were about 1 eV too high. Those tests allowed no spin in the references, or in crystals without moments."}, "notes": ["A positive shift is a higher binding energy than the reference's. The initial-state part is from the level's depth in the ground state, and the screening part is positive where the hole is screened less well than in the reference. Satellites, vibrations and surfaces are left out.", "The reference was calculated at its measured structure.", "The remaining notes are on the crystal's structure and ground state.", "r²SCAN can give a metal moments that are too large, or that the real one lacks, and can choose the wrong order."], "structure": {"origin_choice": 2, "cell": {"a": 6.366}, "sites": [["Ti", "8a", 0.125, 0.125, 0.125], ["W", "8b", 0.375, 0.375, 0.375]], "relaxed_in": "r²SCAN", "starting_structure": "an ordered model of a disordered alloy, made by putting other elements into a structure from the Materials Project or the Crystallography Open Database and relaxing it with the learned potential PET-OMat"}, "values": {"binding_energy_from_the_fermi_level_eV": 453.43, "binding_energy_shift_eV": -0.37, "initial_state_part_eV": -0.63, "screening_part_eV": 0.26, "counted_from": "the Fermi level", "reference_counted_from": "the Fermi level"}, "ground_state": {"method": "r²SCAN", "program": "our DFT code", "energy_above_hull_meV_per_atom": 36, "magnetic_order": "ferromagnetic"}, "notes_on_the_results": {"notes": ["The spins were started in the crystal's ferromagnetic order. The calculated moment on Ti, if it is real, would split the line into a multiplet. That is left out, since the level is averaged over both spins, so a spectrum's tallest peak may lie elsewhere. The hole changes its atom's valence moment from 0.8 to 1.7 μB. A real line then has satellites, and this is the energy of its best screened part.", "In the reference, the hole changes its atom's moment from 0.0 to 2.2 μB, which is part of the screening there.", "The level's depth is from the crystal's own cell, and the screening part from two runs of the supercell with the same settings, with the hole and without. There the hole's atom is a species of its own, and the others may have softer PAW files. In the reference, the hole's atom was started with 2 μB, which lasts only with the hole, and the energy with the hole was minimised directly, since mixing can lose that moment. A moment can lower a hole's energy by tenths of an eV, so this shift shouldn't be set beside one that was calculated without spin. No other start or filling of the orbitals was tried. With the hole, the reference's other atoms take moments of up to 0.4 μB, so its energy may depend somewhat on the supercell's size."]}, "run_times": {"this_property": ["VASP, r²SCAN ground state with its core levels, 2 runs: 37 s (2 atoms, 6,776 k-points) and 2.2 min (4 atoms, 15×15×15 k-mesh, spin-polarised) on 16 vCPUs (AMD EPYC).", "VASP, r²SCAN ΔSCF core-level binding energy from a ground state and a core-hole run, 2 runs (4×4×4 k-mesh, spin-polarised): 21 min (32 atoms) and 47 min (36 atoms) on 16 vCPUs (AMD EPYC).", "Together these used 19 vCPU-hours.", "Its runs, timed or not, include those on its reference."]}}